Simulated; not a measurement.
{"formula": "BaSbSe2F", "space_group": "P-1", "property": "relaxed structure and formation energy", "method": {"name": "r²SCAN+rVV10", "program": "dft", "known_error": "On layered crystals in our tests, it missed measured formation enthalpies by 0.08 eV per atom and volumes by 1.9% on average. Its competing phases and elements may have used any of our builds. Put on one zero, their energies agreed within 0.13 meV per atom in nine of ten, but about one magnetic run in fifty ended in another state."}, "notes": ["A learned potential took the relaxation's first steps, and DFT finished it. No distortion of lower symmetry was looked for, except any that an order of spins or orbitals brings, so the crystal may be unstable against one.", "The values with spin–orbit coupling rest on a further run, with no atom moved. All the others leave it out.", "The hull is built from a list of measured and predicted phases of these elements, in the same method. Most of those were relaxed by a learned potential and then loosely by DFT, which in a few left the potential's cell as it was.", "A label such as Ba1 counts that element's sites, in the structure's order.", "The formation energy is relative to bcc Ba, rhombohedral Sb, trigonal Se and F₂ molecules.", "Our list of phases has no other structure of this formula, so none was compared.", "The gap in r²SCAN+rVV10 is typically 20 to 30% too narrow, by our tests."], "caution": "Some of these results are doubtful; see the notes after them.", "structure": {"cell": {"a": 6.23, "b": 6.332, "c": 13.815, "alpha": 94.9, "beta": 85.35, "gamma": 90.18}, "sites": [["Ba", "2i", 0.228, 0.0154, 0.1065], ["Ba", "2i", 0.272, 0.4761, 0.8923], ["Sb", "2i", 0.2649, -0.0307, 0.6255], ["Sb", "2i", 0.2303, 0.621, 0.3747], ["Se", "2i", 0.1628, 1.0301, 0.3716], ["Se", "2i", 0.2124, 0.5282, 0.1956], ["Se", "2i", 0.2886, 0.957, 0.8055], ["Se", "2i", 0.3446, 0.3747, 0.6176], ["F", "2i", -0.0003, 0.746, 0.9982], ["F", "2i", 0.4999, 0.2489, 0.0016]], "relaxed_in": "r²SCAN+rVV10", "before_relaxation": {"source": "a calculated one from the Alexandria database", "space_group": "P-1", "cell": {"a": 6.286, "b": 6.36, "c": 14.767, "alpha": 91.07, "beta": 90.08, "gamma": 90.02}, "sites": [["Ba", "2i", 0.2489, 0.0033, 0.1037], ["Ba", "2i", 0.2511, 0.494, 0.8962], ["Sb", "2i", 0.2201, 0.0201, 0.6373], ["Sb", "2i", 0.2799, 0.552, 0.362], ["Se", "2i", 0.2039, 0.9619, 0.3804], ["Se", "2i", 0.25, 0.5102, 0.1906], ["Se", "2i", 0.2499, 0.9934, 0.8089], ["Se", "2i", 0.2966, 0.4285, 0.6195], ["F", "2i", 0.0001, 0.7486, 0.9987], ["F", "2i", 0.5, 0.2488, 0.0013]]}}, "values": {"formation_energy_eV_per_atom": -1.942, "energy_above_hull_meV_per_atom": 0, "cohesive_energy_eV_per_atom": 4.2, "band_gap_eV": 1.42, "gap_is_direct": false, "least_direct_gap_eV": 1.67, "density_g_per_cm3": 5.35, "volume_Å3_per_atom": 27.06, "magnetic_order": "none", "formation_energy_with_spin_orbit_eV_per_atom": -1.939, "band_gap_with_spin_orbit_eV": 1.34, "least_direct_gap_with_spin_orbit_eV": 1.59, "dimensions_of_bonding": 2, "is_polar": false, "nearest_neighbours_Å": {"Sb–Se": 2.51, "Ba–F": 2.66}, "neighbours": {"Ba1 and Ba2": "4 F at 2.66 to 2.67 Å and 5 Se at 3.34 to 3.78 Å [1 more Se at 4.13 to 4.16 Å]", "Sb1 and Sb2": "3 Se at 2.51 to 2.66 Å [SbSe₃ trigonal pyramid]", "Se1 and Se4": "2 Sb at 2.62 to 2.66 Å (99 to 101° apart) and 1 Ba at 3.65 to 3.78 Å", "Se2 and Se3": "1 Sb at 2.51 Å and 4 Ba at 3.34 to 3.42 Å", "F1 and F2": "4 Ba at 2.66 to 2.67 Å"}, "shortest_distances_of_other_pairs_Å": {"Sb–Sb": 3.97}, "lowest_mixture_of_other_formulas": [{"formula": "BaSb2Se4", "space_group": "P2_1/c", "share_of_atoms": 0.7, "formation_energy_eV_per_atom": -0.944, "structure_is_from": "the Materials Project"}, {"formula": "BaF2", "space_group": "Fm-3m", "share_of_atoms": 0.3, "formation_energy_eV_per_atom": -4.222, "structure_is_from": "the Materials Project"}], "energy_above_that_mixture_meV_per_atom": -14}, "measured": ["Measured at an unlisted temperature: a = 6.194 Å, b = 6.331 Å, c = 13.804 Å, α = 94.66°, β = 85.18° and γ = 90.18° (Kabbour and Cario, Inorganic Chemistry, 2006; COD 1101163). The relaxed volume is 0.7% larger. In the measured cell, the relaxed fractional coordinates put every atom within 0.05 Å of its measured place.", "Measured: volume 26.88 Å³/atom (293 K, diffraction)."], "notes_on_the_results": {"notes": ["The crystal's relaxation moved far from the starting structure.", "Through its 5 Se and 4 F, each Ba shares faces with 4 Ba, edges with 4 Ba and 2 Sb, and corners with 4 Ba and 2 Sb. Through its 3 Se, each Sb shares edges with 2 Ba, and corners with 2 Ba and 2 Sb (Sb–Se–Sb 99 to 101°).", "The strongest bonds, judged by their lengths, form layers, and the shortest contact between those is Sb–Se at 3.67 Å.", "No moments survive from a start with parallel spins.", "The band gap is indirect, from a point near k = (−0.22, 0.17, 0.13) to the zone-boundary point k = (0, 0.5, 0). The least direct gap lies at a point near k = (0.08, −0.48, 0.01). Here k is in the reciprocal axes of the conventional cell."]}, "run_times": {"relaxation_and_ground_state": ["The learned potential PET-MAD, first guess at the structure, which DFT may not use (20 atoms): 14 s on 4 vCPUs (AMD EPYC).", "r²SCAN+rVV10 single point (20 atoms, 16 k-points, spin-polarised): 14 s on 16 vCPUs (AMD EPYC).", "r²SCAN+rVV10 single point (20 atoms, 16 k-points): 20 s on 4 vCPUs (AMD EPYC).", "r²SCAN+rVV10 relaxation, 3 runs (20 atoms): from 18 s (18 k-points, 6 steps) to 35 s (16 k-points, 14 steps) on 16 vCPUs (AMD EPYC), summing to 74 s.", "r²SCAN+rVV10 single point with band energies, 3 runs (20 atoms, 18 k-points): from 16 s (bands at 30 k-points) to 36 s (bands at 111 k-points) on 16 vCPUs (AMD EPYC), summing to 72 s.", "r²SCAN+rVV10+SOC single point with band energies (20 atoms, 16 k-points, bands at 14 k-points): 30 s on 16 vCPUs (AMD EPYC).", "Together these used 53 vCPU-minutes."]}}